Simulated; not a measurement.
{"formula": "Bi2Ru2O7", "space_group": "Fd-3m", "property": "vacancy", "of": {"defect": "Bi vacancy", "charge": 0}, "method": {"name": "r²SCAN supercell, relaxed in a fixed cell", "program": "dft", "known_error": "In 25 pure metals the vacancy's energy was 0.3 eV from the measured one on average and up to 1.1 eV off; no alloy or metallic compound was checked, and of magnetic compounds only two oxides, whose O vacancies were 0.3 and 0.9 eV too high."}, "notes": ["It is in an antiferromagnetic supercell of 88 atoms that repeats every 10.3 Å.", "In the compound the chemical potential of Bi is at most its element's, and wherever it is lower, the vacancy costs less by as much.", "The values leave out spin–orbit coupling.", "The remaining notes are on the crystal's structure and ground state.", "Without a U, r²SCAN can turn an insulating oxide or halide with moments into a metal.", "The magnetic orders were compared without spin–orbit coupling, which is strong on Ru, and can change which is lowest.", "r²SCAN can give a metal moments that are too large, or that the real one lacks, and can choose the wrong order."], "caution": "Some of these results are doubtful; see the notes after them.", "values": {"formation_energy_with_its_atom_put_in_its_element_eV": 0.96, "the_same_with_no_atom_moved_eV": 3.25, "element_as": "rhombohedral Bi (space group R-3m)", "change_of_net_moment_muB": 0.8}, "structure": {"origin_choice": 2, "cell": {"a": 10.333}, "sites": [["Bi", "16c", 0, 0, 0], ["Ru", "16d", 0.5, 0.5, 0.5], ["O", "8a", 0.125, 0.125, 0.125], ["O", "48f", 0.4221, 0.125, 0.125]], "relaxed_in": "r²SCAN", "starting_structure": "a calculated one from the Materials Project"}, "ground_state": {"method": "r²SCAN", "program": "dft", "energy_above_hull_meV_per_atom": 8, "magnetic_order": "antiferromagnetic"}, "notes_on_the_results": {"notes": ["Another defect let the crystal relax to a form that is 3 meV per atom lower, so the crystal may be unstable, though in a metal so small a gain may come from the sampling of k-points.", "Relaxing moves the nearest atoms: 8 O by between 0.33 Å inwards and 0.22 Å outwards.", "The defect shifts the Fermi level of so small a cell, so the energy can lie 0.5 eV above a lone defect's.", "The vacancy is set against the supercell relaxed without it, which lies 0.08 eV under the undistorted crystal. A learned potential (PET-OMat) gave DFT its first guess, and found no other low minimum by pushing the atoms around this vacancy. From the undistorted crystal, DFT reached the same energy.", "The remaining notes are on the crystal's structure and ground state.", "One compound that might be among its lowest competing phases, Bi₁₅Ru₁₆O₅₅ (from the Materials Project, space group Cm, with 172 atoms in its primitive cell), went uncalculated, so the energy above the hull may be too low.", "In its magnetic order, a distortion shifts atoms by up to 0.01 Å, which is averaged out in the structure that is given."]}, "run_times": {"this_property": ["The learned potential PET-OMat, relaxations of a supercell with a vacancy (87 atoms, 1 defect position): 53 s on 16 vCPUs (Intel Xeon).", "r²SCAN relaxation in a fixed cell, 3 runs (3×3×3 k-mesh, spin-polarised): from 2.7 min (87 atoms, 7 steps) to 4.4 min (88 atoms, 7 steps) on 16 vCPUs (AMD EPYC), summing to 10 min.", "r²SCAN single point, 5 runs (spin-polarised): from 13 s (22 atoms, 108 k-points) to 7.1 min (88 atoms, 128 k-points) on 16 vCPUs (AMD EPYC), summing to 15 min.", "Together these used 7.0 vCPU-hours.", "Its runs, timed or not, include those on the perfect crystal, but not any shared ones behind its element's energy."]}}